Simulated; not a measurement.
{"material": "amorphous SiO₂/largely crystalline HfO₂ with an oxide layer of 75% Ta and 25% Sr", "family": "dipole layers between amorphous silica and largely crystalline hafnia", "design": {"dopant": "Ta", "codopant": "Sr", "share": 25}, "added_cations_1e14_per_cm2": {"Sr": 1.81, "Ta": 5.44}, "method": "Learned potentials made this structure. NEP89 quenched the two films, and PET-MAD relaxed them, and then, with every mass set to 25 u, melted the middle of the stack at 5000 K, held it at 3200 K for 4.5 ps, cooled it to 1400 K in 9 ps and then to 100 K, and relaxed it. r²SCAN at 500 eV (PAW, Γ point, dipole correction) then relaxed it for up to 12 steps, towards 0.12 eV/Å. Atoms tagged 0 stayed where the potentials put them, and those tagged 2 moved as one body. The undoped stacks' and crystalline oxides' values were calculated beforehand in the DFT code, with the same PAW files. A threshold shift is the vacuum step of a blank, which is the same stack with a layer of HfO₂, less this stack's.", "check_against_measurements": "This method missed its check: for six elements, differences between mean shifts were 0.32 V off, where 0.25 was allowed and predicting no change gives 0.44. That supports a large change's direction, and not its size. The other quantities are unchecked. Measured with Sr alone, in other stacks: the most negative of five caps of unknown dose (Kirsch et al., Applied Physics Letters, 2008), whose shifts were 0.25 to 0.6 V in size (Sivasubramani et al., VLSI Symposium 2007).", "limits": "There is no silicon channel, gate metal or fixed charge, and the layer was put at the interface by hand. The potentials have no explicit long-range electrostatics. PET-MAD's energies favour large dipoles more than r²SCAN's do, so it probably exaggerates differences between layers. The slab's free faces can set its gap. The melt's height is fixed by an assumed volume for each oxide, which the added thickness mostly repeats.", "note": "This is one small glass. Its step scatters from glass to glass by 0.6 to 1.2 V, depending on the layer, so only the mean of many is a prediction. A state's shares are as the DFT code divides it among the atoms, and another division would give other shares.", "zero_of_the_shifts": "The blank only adds HfO₂ to HfO₂, which should shift nothing, yet its vacuum step lies 0.26 ± 0.05 V from that of the stack with no layer, for an unknown cause. So the zero of these shifts is unsure by about that much, and those from the blank were mostly more negative than the measured ones.", "threshold_shift_of_all_cells_V": {"mean": -0.465, "standard_error": 0.065, "cells": 127, "mean_from_the_stack_with_no_layer": -0.205}, "r2SCAN": {"vacuum_step_hafnia_less_silica_eV": -1.314, "slab_gap_eV": 3.804, "highest_filled_state_shares": {"O": 0.95, "Si": 0.01, "Hf": 0.01, "Ta": 0.02, "Sr": 0.01}, "lowest_empty_state_shares": {"O": 0.34, "Si": 0.0, "Hf": 0.08, "Ta": 0.57, "Sr": 0.0}, "threshold_shift_V": 0.26, "largest_force_left_eV_per_angstrom": 0.107, "dopants": {"Sr": {"effective_coordination_number": 5.89, "oxygen_bond_angstrom": 2.517, "share_of_its_oxygens_on_Si": 0.0, "share_of_its_oxygens_on_Hf": 0.83}, "Ta": {"effective_coordination_number": 5.3, "oxygen_bond_angstrom": 1.959, "share_of_its_oxygens_on_Si": 0.04, "share_of_its_oxygens_on_Hf": 0.76}}, "Si_O_Si_bridges": 46, "oxygens_on_one_Si": 4, "O_O_bonds": 0}, "structure_from_the_learned_potentials": {"cell_angstrom": [10.5, 10.5, 30.0], "elements": "O Si O O O Si Si Si Si O O Si O O Si O O Si O O O Si O O O O O Si Si Si O O O O O Si O Si O Si O O O Si Si O O O Si Si O O Si O Si O O O O O O Si O O Si O O O O O O Si Hf O O Hf O Hf O Hf O O Hf O Hf O O O O O Hf Hf Hf O O Hf O O O Hf O Hf O Hf O O O O Hf Hf Hf Hf O Hf O O O Hf O O O O O Hf O Hf O O O O Hf O O O O Hf O O O O O Hf O O O O Ta O Sr O O Ta O Ta O O Ta Ta O O O Sr O O O Ta O O O", "tags": "0001011010000111101011011110001101000101110000011001111010000110010101112222112111222211111122212211222211112211122221122121221111122111212222111111111111111111111111111", "positions_angstrom": [[9.705, 2.914, 5.466], [5.353, 4.503, 6.877], [2.316, 9.972, 5.991], [6.066, 3.734, 10.8], [0.91, 6.389, 7.807], [9.152, 6.178, 12.378], [3.74, 9.563, 11.011], [0.956, 6.766, 6.208], [2.308, 7.334, 11.601], [6.154, 0.969, 8.073], [7.594, 1.298, 5.904], [10.492, 2.656, 8.617], [0.578, 3.699, 7.521], [7.527, 8.59, 10.668], [4.864, 2.72, 11.203], [1.51, 7.264, 10.193], [0.93, 0.473, 12.588], [9.18, 1.547, 6.243], [5.1, 9.976, 10.25], [6.654, 5.392, 6.498], [0.925, 3.727, 11.887], [2.004, 9.888, 13.09], [1.204, 1.643, 8.995], [0.971, 3.492, 18.605], [8.042, 7.306, 12.927], [5.469, 1.899, 12.451], [9.585, 8.849, 20.938], [7.882, 5.614, 7.503], [3.874, 9.891, 6.528], [2.011, 6.292, 8.993], [1.59, 8.372, 12.604], [6.496, 6.249, 10.183], [5.508, 2.968, 6.36], [2.466, 5.842, 12.196], [10.183, 0.298, 5.893], [0.75, 9.684, 6.456], [4.953, 0.424, 5.825], [7.826, 7.176, 9.888], [9.308, 1.839, 7.841], [2.264, 4.451, 11.351], [10.256, 10.494, 10.328], [3.53, 3.511, 11.649], [0.666, 5.363, 5.384], [6.073, 1.426, 6.507], [3.725, 6.947, 6.69], [9.153, 5.271, 6.659], [5.13, 4.514, 8.498], [2.197, 4.85, 9.754], [9.866, 3.42, 11.52], [10.303, 4.247, 6.2], [4.221, 5.457, 6.233], [9.86, 3.382, 9.899], [1.086, 0.067, 9.404], [9.033, 9.821, 12.504], [6.317, 4.747, 9.595], [3.804, 10.355, 8.092], [9.386, 1.94, 12.019], [2.442, 7.147, 5.754], [4.506, 8.368, 6.453], [0.769, 9.697, 8.09], [0.193, 8.203, 5.991], [7.761, 8.814, 12.295], [4.528, 0.662, 15.134], [7.91, 7.113, 8.154], [4.909, 0.551, 9.042], [3.767, 7.962, 11.237], [7.689, 4.542, 8.724], [4.454, 1.868, 9.875], [3.37, 6.848, 8.286], [2.385, 10.036, 10.216], [9.145, 6.616, 10.739], [9.995, 0.434, 11.862], [0.859, 6.506, 24.177], [0.851, 2.503, 22.609], [0.859, 5.029, 22.793], [4.357, 1.252, 24.189], [9.492, 6.333, 20.505], [4.41, 7.478, 20.525], [2.609, 5.355, 24.609], [0.805, 2.286, 20.466], [2.714, 6.324, 20.577], [3.957, 0.908, 18.862], [6.107, 3.915, 23.083], [6.109, 0.103, 24.616], [0.856, 1.248, 24.189], [7.855, 10.282, 22.795], [6.049, 8.77, 20.912], [4.452, 3.682, 19.084], [2.647, 8.843, 20.986], [8.886, 4.551, 12.157], [2.42, 10.134, 19.401], [4.314, 2.207, 20.518], [7.858, 6.504, 24.18], [4.354, 7.752, 22.602], [0.857, 10.284, 22.788], [9.548, 5.024, 18.89], [2.606, 2.545, 24.563], [7.852, 2.505, 22.604], [0.813, 0.865, 18.951], [9.6, 10.116, 19.193], [6.11, 7.794, 24.557], [7.856, 1.253, 24.187], [4.358, 10.28, 22.8], [2.607, 3.913, 23.087], [10.288, 6.188, 13.544], [2.883, 5.529, 17.156], [0.842, 8.789, 19.053], [6.122, 6.23, 20.684], [6.107, 9.166, 23.085], [9.606, 9.169, 23.073], [6.079, 0.844, 13.955], [0.55, 6.281, 15.466], [9.307, 3.097, 17.048], [4.358, 6.499, 24.184], [2.601, 7.797, 24.554], [9.6, 2.549, 24.565], [7.853, 7.754, 22.594], [0.821, 7.392, 20.494], [2.512, 3.62, 20.848], [9.608, 5.36, 24.607], [4.356, 5.028, 22.794], [8.042, 1.135, 18.583], [9.608, 7.8, 24.544], [2.644, 4.873, 19.109], [4.354, 2.501, 22.604], [2.606, 9.166, 23.079], [6.086, 1.223, 20.607], [5.718, 1.465, 17.299], [0.871, 5.94, 19.045], [8.012, 8.748, 18.885], [7.815, 7.509, 20.454], [9.608, 0.105, 24.605], [6.108, 5.353, 24.608], [9.724, 3.659, 20.777], [4.626, 6.174, 18.781], [7.87, 2.186, 20.515], [2.603, 0.103, 24.608], [9.546, 1.066, 20.732], [7.857, 5.032, 22.792], [0.86, 7.754, 22.591], [6.104, 2.546, 24.558], [9.605, 3.917, 23.088], [2.544, 1.091, 20.857], [7.795, 3.629, 19.103], [3.498, 10.225, 12.489], [10.287, 8.222, 15.295], [3.854, 1.139, 16.848], [3.912, 8.562, 18.779], [6.069, 10.116, 18.87], [9.759, 9.793, 17.181], [1.973, 7.753, 16.361], [0.852, 9.543, 16.17], [2.591, 10.183, 17.184], [7.401, 2.484, 17.087], [7.672, 6.081, 18.738], [1.984, 9.901, 14.659], [0.695, 2.795, 16.677], [6.139, 4.806, 19.262], [5.165, 7.564, 16.306], [0.862, 4.188, 15.489], [6.124, 3.721, 20.931], [8.108, 7.697, 16.637], [2.759, 2.582, 16.764], [6.441, 4.068, 17.201], [7.286, 1.812, 15.269], [3.693, 7.259, 17.259], [9.768, 5.959, 16.914], [6.623, 9.593, 13.162], [0.572, 1.116, 15.926]]}, "structure_after_r2SCAN": {"cell_angstrom": [10.5, 10.5, 30.0], "elements": "O Si O O O Si Si Si Si O O Si O O Si O O Si O O O Si O O O O O Si Si Si O O O O O Si O Si O Si O O O Si Si O O O Si Si O O Si O Si O O O O O O Si O O Si O O O O O O Si Hf O O Hf O Hf O Hf O O Hf O Hf O O O O O Hf Hf Hf O O Hf O O O Hf O Hf O Hf O O O O Hf Hf Hf Hf O Hf O O O Hf O O O O O Hf O Hf O O O O Hf O O O O Hf O O O O O Hf O O O O Ta O Sr O O Ta O Ta O O Ta Ta O O O Sr O O O Ta O O O", "tags": "0001011010000111101011011110001101000101110000011001111010000110010101112222112111222211111122212211222211112211122221122121221111122111212222111111111111111111111111111", "positions_angstrom": [[9.705, 2.914, 5.466], [5.353, 4.503, 6.877], [2.316, 9.972, 5.991], [6.026, 3.716, 10.794], [0.91, 6.389, 7.807], [9.094, 6.141, 12.262], [3.684, 9.547, 10.996], [0.956, 6.766, 6.208], [2.279, 7.31, 11.586], [6.154, 0.969, 8.073], [7.594, 1.298, 5.904], [10.492, 2.656, 8.617], [0.578, 3.699, 7.521], [7.492, 8.592, 10.605], [4.79, 2.722, 11.134], [1.494, 7.263, 10.174], [0.886, 0.481, 12.419], [9.18, 1.547, 6.243], [5.059, 10.005, 10.285], [6.654, 5.392, 6.498], [0.861, 3.725, 11.868], [1.868, 9.873, 13.042], [1.204, 1.643, 8.995], [0.224, 3.217, 18.242], [7.965, 7.242, 12.828], [5.307, 1.803, 12.343], [8.758, 8.561, 20.596], [7.882, 5.614, 7.503], [3.874, 9.891, 6.528], [2.011, 6.292, 8.993], [1.532, 8.358, 12.542], [6.483, 6.238, 10.177], [5.508, 2.968, 6.36], [2.446, 5.824, 12.174], [10.183, 0.298, 5.893], [0.75, 9.684, 6.456], [4.953, 0.424, 5.825], [7.799, 7.174, 9.848], [9.308, 1.839, 7.841], [2.204, 4.442, 11.333], [10.166, 10.478, 10.263], [3.466, 3.497, 11.612], [0.666, 5.363, 5.384], [6.073, 1.426, 6.507], [3.725, 6.947, 6.69], [9.153, 5.271, 6.659], [5.13, 4.514, 8.498], [2.162, 4.844, 9.738], [9.805, 3.406, 11.492], [10.303, 4.247, 6.2], [4.221, 5.457, 6.233], [9.84, 3.386, 9.874], [1.041, 0.072, 9.403], [8.933, 9.81, 12.465], [6.315, 4.733, 9.597], [3.804, 10.355, 8.092], [9.315, 1.928, 11.97], [2.442, 7.147, 5.754], [4.506, 8.368, 6.453], [0.769, 9.697, 8.09], [0.193, 8.203, 5.991], [7.688, 8.765, 12.236], [3.972, 0.361, 15.024], [7.91, 7.113, 8.154], [4.909, 0.551, 9.042], [3.738, 7.953, 11.23], [7.689, 4.542, 8.724], [4.402, 1.89, 9.793], [3.37, 6.848, 8.286], [2.342, 10.038, 10.219], [9.132, 6.612, 10.654], [9.897, 0.423, 11.798], [0.035, 6.212, 23.825], [0.027, 2.21, 22.257], [0.035, 4.735, 22.442], [3.533, 0.958, 23.838], [8.671, 6.062, 20.148], [3.599, 7.215, 20.183], [1.785, 5.062, 24.258], [-0.004, 2.037, 20.129], [1.929, 6.049, 20.219], [3.182, 0.646, 18.574], [5.282, 3.622, 22.731], [5.285, -0.19, 24.264], [0.031, 0.955, 23.837], [7.031, 9.989, 22.443], [5.237, 8.497, 20.552], [3.626, 3.422, 18.716], [1.848, 8.557, 20.646], [8.776, 4.526, 12.058], [1.605, 9.899, 19.108], [3.528, 1.956, 20.172], [7.034, 6.211, 23.828], [3.53, 7.459, 22.25], [0.033, 9.99, 22.436], [8.737, 4.771, 18.497], [1.782, 2.252, 24.212], [7.028, 2.212, 22.252], [-0.008, 0.616, 18.653], [8.802, 9.847, 18.874], [5.286, 7.501, 24.205], [7.032, 0.96, 23.836], [3.534, 9.986, 22.449], [1.783, 3.62, 22.736], [10.28, 6.124, 13.345], [1.883, 5.405, 16.694], [0.038, 8.529, 18.75], [5.285, 5.963, 20.273], [5.283, 8.873, 22.733], [8.782, 8.876, 22.722], [5.488, 0.527, 13.764], [0.124, 6.063, 15.391], [8.54, 2.957, 16.796], [3.534, 6.206, 23.833], [1.777, 7.504, 24.203], [8.776, 2.256, 24.214], [7.029, 7.461, 22.243], [0.006, 7.112, 20.158], [1.697, 3.377, 20.486], [8.784, 5.066, 24.256], [3.532, 4.735, 22.442], [7.268, 0.884, 18.248], [8.784, 7.507, 24.193], [1.836, 4.617, 18.747], [3.53, 2.208, 22.252], [1.782, 8.872, 22.728], [5.287, 0.941, 20.268], [4.917, 1.402, 17.112], [0.066, 5.644, 18.756], [7.225, 8.484, 18.517], [7.007, 7.231, 20.08], [8.784, -0.188, 24.253], [5.283, 5.06, 24.256], [8.903, 3.37, 20.435], [3.753, 5.868, 18.362], [7.068, 1.898, 20.193], [1.778, -0.19, 24.256], [8.728, 0.777, 20.422], [7.033, 4.739, 22.44], [0.035, 7.461, 22.239], [5.28, 2.252, 24.207], [8.781, 3.624, 22.737], [1.738, 0.844, 20.546], [6.975, 3.352, 18.787], [3.441, 10.178, 12.523], [9.718, 8.004, 15.031], [3.08, 0.945, 16.584], [3.144, 8.327, 18.434], [5.287, 9.855, 18.498], [9.017, 9.578, 16.867], [1.351, 7.718, 16.127], [0.133, 9.416, 15.857], [1.745, 10.068, 16.993], [6.633, 2.282, 16.849], [6.875, 5.816, 18.378], [1.552, 9.883, 14.572], [-0.091, 2.575, 16.32], [5.329, 4.522, 18.876], [4.482, 7.437, 15.996], [0.056, 3.952, 15.15], [5.284, 3.443, 20.57], [7.486, 7.52, 16.212], [1.98, 2.375, 16.363], [5.66, 3.904, 16.9], [6.615, 1.486, 15.098], [3.007, 7.06, 16.924], [9.11, 5.776, 16.64], [6.462, 9.418, 13.085], [-0.288, 0.918, 15.508]]}, "run_times": ["melt and quench of 2 cells with the learned potential PET-MAD, 64 runs (169 atoms): 2,132 to 3,980 s each on 4 vCPUs (AMD EPYC, Intel Xeon).", "r²SCAN relaxation, 128 runs (169 atoms): 130 to 752 s each on 16 vCPUs (AMD EPYC, Intel Xeon).", "HSE06 single point, 4 runs (169 atoms): 419 to 652 s each on 16 vCPUs (AMD EPYC)."]}